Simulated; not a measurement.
{"formula": "KPdF6", "space_group": "R-3m", "property": "magnetic moments under pressure", "method": {"name": "r²SCAN, from cells of slightly less and more volume with the shape and atoms relaxed, at 0 K", "program": "dft", "known_error": "In our tests of r²SCAN on three strongly magnetic metals, the net moment's fall with pressure was within 12% of the measured one in two of them, but three times too small in YFe₂, and in 29 crystals whose d ln m/d ln V was 1 or more, another meta-GGA found no magnetic order in half, and typically differed by a factor of two in the rest."}, "notes": ["The remaining notes are on the crystal's structure and ground state.", "Without a U, r²SCAN can turn an insulating oxide or halide with moments into a metal.", "r²SCAN can give a metal moments that are too large, or that the real one lacks, and can choose the wrong order."], "caution": "The crystal's structure or ground state is in some doubt; see the notes after the results.", "structure": {"cell": {"a": 7.453, "c": 7.222}, "sites": [["K", "3a", 0, 0, 0], ["Pd", "3b", 0, 0, 0.5], ["F", "18h", 0.1173, 0.8827, 0.6539]], "relaxed_in": "r²SCAN", "starting_structure": "a calculated one, made by putting other elements into a structure from the Materials Project or the Crystallography Open Database and relaxing it with the learned potential PET-OMat"}, "values": {"log_moment_slope_with_log_volume": -0.01, "hydrostatic_bulk_modulus_GPa": 24.7}, "ground_state": {"method": "r²SCAN", "program": "dft", "energy_above_hull_meV_per_atom": 0, "magnetic_order": "ferromagnetic"}, "notes_on_the_results": {"notes": ["With 2% less and more volume (steps of 0.02 in ln V), and the shape and atoms relaxed, in the same magnetic order, the pressure changes by +0.53 and −0.46 GPa, which is a bulk modulus of 24.7 GPa. Each 1% of volume changes a by 0.30% and c by 0.39%.", "The integral of the spin density's size, which is 0.13 μB per atom, changes by +0.01% when squeezed and by −0.01% when stretched, so d ln m/d ln V is −0.01. The net moment doesn't change.", "The remaining notes are on the crystal's structure and ground state.", "The Pd ions lie on a symmetry axis and, by a rough count from the net moment, may have their d level partly filled. Uniform strains that split it led to no clearly lower state, but no run started from a Jahn–Teller distortion that alternates from ion to ion. So r²SCAN could have missed a gap that needs such a distortion, or an order of the orbitals or charges."]}, "run_times": {"this_property": ["r²SCAN relaxation in a fixed cell, 5 runs (8 atoms, 10×10×10 k-mesh, spin-polarised): from 5 s (1 step) to 43 s (3 steps) on 16 vCPUs, summing to 1.9 min."]}}